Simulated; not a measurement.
{"step": "Ru(chd)(CO)3* → Ru(cyclo[CH2CHCHCHCHCH])(CO)3* + H*", "abbreviations": {"chd": "1,3-cyclohexadiene, C6H8"}, "face": "Ru(0001)", "about": "Part of a network of reactions for the thermal atomic layer deposition of Ru on itself. The slab was cut from the crystal at rev-vdW-DF2's lattice (a = 2.711, c = 4.276 Å), and is 6.4 Å thick, with its lowest 50% of atoms held. In rev-vdW-DF2's tests of this slab with Cl, CO and an adatom, a finer k-mesh than the energies' moved an energy of adsorption by up to 0.01 eV (0.5%), a wider cell (where the site was the same) by 0.01 eV (0.6%), and more held layers by 0.07 eV (3.3%), where the percentages are of those energies' mean size.", "method": "Plane-wave PAW DFT in our DFT code. rev-vdW-DF2 made the structures and vibrations, from starts that learned potentials proposed, and r²SCAN+rVV10, optB88-vdW and RPBE are single points on those structures. optB88-vdW is close kin to rev-vdW-DF2, so their agreement shows little, and RPBE has no dispersion, so it binds large fragments too weakly. A star marks what is adsorbed. Each fragment is alone in its cell on a clean face, where a film that grows is crowded and rough. Energies are electronic, with no zero-point energy unless they say so. The slab is Ru100, with its lowest 50 atoms held, in a cell of 1.59 nm² by 25 Å, with a dipole correction. Its k-mesh is 2×2 shifted for structures and 3×3 shifted for energies, which are extrapolated from a Gaussian smearing of 0.2 eV. Each energy had a search for lower electronic states. rev-vdW-DF2's also tested for a magnet, and the other methods have spin only where it found one. Wavenumbers are with the slab held still, so by the reduced mass the stretch of a bond to one of its atoms is too low, by up to about half where that atom is much the lighter. Reactants and products are each at their lowest found, and apart, from runs that aren't among those timed here. For a metal complex that any cycle doses, a whole silane, H2, O2, O3 and N2O, that is only among the forms in which it lands from the gas. Free molecules and solids were relaxed in rev-vdW-DF2 too, in cells and meshes of their own, and each method has one cutoff for them and the slab. Atoms count as bonded within 1.22 times the sum of their covalent radii plus 0.1 Å, and hollows of different stacking aren't told apart.", "search": "The learned potential PET-MAD began 18 scans and 40 guesses with the bonds half made, and refined the lowest, which it also tried at 24 other places. Another learned potential climbed from 32 copies of the lowest tops. DFT tried 3 of the lowest paths, and a lower one may exist. Moves between sites and conformers are taken to be faster than the step. One calculator jumped between all these structures, which is the likely cause of any warning on its trajectory's energy.", "known_errors": ["Against 15 barriers of small molecules on Ru, Rh, Ir and NiAl, derived from measurements (three are those of functionals that match molecular beams, one of them RPBE), the mean absolute error was 0.41 eV (46% of the mean size) in rev-vdW-DF2, 0.50 (55%) in r²SCAN+rVV10, 0.35 (39%) in optB88-vdW and 0.16 (18%) in RPBE. On average rev-vdW-DF2 put the 7 from the gas 0.56 eV (77%) too low, the 5 splittings on the surface 0.29 eV (31%) too low and the 3 recombinations 0.28 eV (22%) too high. In rev-vdW-DF2, 29 differences between them of over 0.2 eV (0.87 on average) were 58% off, and 86% had the right sign. So rev-vdW-DF2 missed our pass mark (0.2 eV and 25%, with differences under 50% off and 85% right in sign). RPBE met it. Trends between faces are barely tested. No measured case had a halogen, a precursor or a large ligand, or was on Mo or a silicide.", "In all 26 whole reactions that were checked against tabulated enthalpies (of metal halides, carbonyls and RuO₄), all four methods put the way from the gaseous precursor to the film too far uphill, by a mean 1.6 to 1.9 eV a molecule (47% to 57% of the mean size). Their spread doesn't show this error, and how it's shared among the steps is unknown.", "A random 162 steps were searched again on PET-MAD alone, about three times as hard and from another seed. In rev-vdW-DF2 its top was over 0.1 eV lower (about 14% of a typical barrier) in 24, and that much higher in 11. Only 10 of the lower ones were converged saddles that lead to the products, and those were at most 0.5 eV lower.", "As a test of the program alone, VASP made r²SCAN+rVV10 single points on the same structures for 1099 steps of smaller fragments without spin. Its barriers differed from our DFT code's by a mean 0.004 eV (0.6% of their mean size), and by at most 0.03."], "outcome": "The top is a saddle that was converged on DFT's forces, with a negative curvature along its mode. DFT relaxations from its two sides gave the structures before and after it. Those could stop at 0.05 eV/Å, so either may be a shelf and no true minimum.", "top_above_the_reactants_eV": {"rev-vdW-DF2": 0.54, "r²SCAN+rVV10": 0.52, "optB88-vdW": 0.59, "RPBE": 0.92, "range": "0.40 eV, 62% of their mean size (0.07 eV without RPBE)"}, "top_above_the_free_molecule_eV": {"rev-vdW-DF2": -3.19, "r²SCAN+rVV10": -3.87, "optB88-vdW": -2.85, "RPBE": -0.27, "range": "3.60 eV, 141% of their mean size (1.02 eV without RPBE)", "signs": "agree"}, "reaction_energy_eV": {"rev-vdW-DF2": -0.33, "r²SCAN+rVV10": -0.39, "optB88-vdW": -0.27, "RPBE": 0.07, "range": "0.46 eV, 174% of their mean size (0.12 eV without RPBE)", "signs": "differ, but only by RPBE's"}, "rates": {"about": "By transition-state theory, at kT/h over the highest in free energy of the top and the two sides, with no tunnelling, diffusion or count of equivalent paths. Where two fragments meet, a constant is per site, and is to be multiplied by both coverages. The adsorbate's atoms vibrate harmonically on a rigid slab, with imaginary modes and those under 50 cm⁻¹ raised to that, which understates the entropy of what is loosely bound.", "°C": [200, 300, 400], "forward": {"rev-vdW-DF2_zero_point_change_to_the_top_eV": -0.24, "rev-vdW-DF2_prefactor_over_the_top_at_300_°C_per_s": "4.0e+13", "log10_rate_constant_per_s": {"rev-vdW-DF2": [10.2, 10.9, 11.4], "r²SCAN+rVV10": [10.5, 11.1, 11.6], "optB88-vdW": [9.7, 10.5, 11.0], "RPBE": [6.2, 7.6, 8.6], "range": [4.3, 3.5, 3.0], "range_without_RPBE": [0.8, 0.6, 0.6]}}, "backward": {"rev-vdW-DF2_zero_point_change_to_the_top_eV": 0.01, "rev-vdW-DF2_prefactor_over_the_top_at_300_°C_per_s": "8.5e+12", "log10_rate_constant_per_s": {"rev-vdW-DF2": [3.6, 5.2, 6.4], "r²SCAN+rVV10": [3.2, 4.9, 6.1], "optB88-vdW": [3.6, 5.3, 6.4], "RPBE": [3.8, 5.4, 6.5], "range": [0.6, 0.5, 0.4], "range_without_RPBE": [0.4, 0.4, 0.3]}}, "from_the_gas": {"about": "Of an ideal gas that is trapped at every collision, and then either leaves or takes this step, on 15 sites a nm².", "collisions_per_site_and_s_at_10_Pa": [5000.0, 4500.0, 4200.0], "log10_chance_per_collision": {"rev-vdW-DF2": [0.0, 0.0, 0.0], "r²SCAN+rVV10": [0.0, 0.0, 0.0], "optB88-vdW": [0.0, 0.0, 0.0], "RPBE": [-1.8, -2.6, -3.1], "range": [1.8, 2.6, 3.1], "range_without_RPBE": [0.0, 0.0, 0.0]}}}, "in_rev-vdW-DF2": {"apart": {"Ru(chd)(CO)3*": "Ru to 3 Ru; C to 3 Ru (×3); O to 1 Ru (×3)", "Ru(cyclo[CH2CHCHCHCHCH])(CO)3*": "Ru to 3 Ru; C to 1 Ru (×2); C to 3 Ru (×2); H to 1 Ru; O to 1 Ru (×2); C to 2 Ru", "H*": "H to 3 Ru"}, "along_the_path": {"before": {"eV_against_the_top_on_the_structures_mesh": -0.11, "parting_C8–H9_Å": 1.16, "bonded": "Ru to 3 Ru; C to 1 Ru (×2); C to 2 Ru (×2); H to 1 Ru (×2); O to 1 Ru (×2); C to 3 Ru"}, "top": {"eV_against_the_top_on_the_structures_mesh": 0.0, "parting_C8–H9_Å": 1.42, "bonded": "Ru to 3 Ru; C to 1 Ru (×2); C to 3 Ru (×2); H to 1 Ru (×2); C to 2 Ru; O to 1 Ru (×2)"}, "after": {"eV_against_the_top_on_the_structures_mesh": -0.59, "parting_C8–H9_Å": 2.39, "bonded": "Ru to 3 Ru; C to 1 Ru (×2); C to 2 Ru (×2); H to 1 Ru; H to 3 Ru; O to 1 Ru (×2); C to 3 Ru"}}, "at_the_top": {"bonds_to_the_slab_Å": {"Ru1–Ru(s)": [2.64, 2.71, 3.1], "C4–Ru(s)": [2.3], "C6–Ru(s)": [2.37, 2.37, 2.54], "H7–Ru(s)": [1.96], "C8–Ru(s)": [2.28], "H9–Ru(s)": [1.71], "C16–Ru(s)": [2.02, 2.5], "O17–Ru(s)": [2.31], "C18–Ru(s)": [2.1, 2.11, 2.24], "O19–Ru(s)": [2.21]}, "own_bonds_Å": {"Ru1–C2": 2.13, "C2–C4": 1.46, "C4–C6": 1.45, "C6–H7": 1.15, "C6–C8": 1.48, "C8–C11": 1.54, "Ru1–C14": 2.2, "C2–C14": 1.43, "C11–C14": 1.51, "Ru1–C16": 1.99, "C16–O17": 1.23, "Ru1–C18": 2.23, "C18–O19": 1.25, "Ru1–C20": 1.87, "C20–O21": 1.16}, "bader_charge_e": -1.11, "bader_charges_e": {"Ru1": 0.61, "C2": -0.09, "C4": -0.11, "C6": -0.18, "C8": -0.09, "C11": 0.06, "C14": -0.09, "C16": 0.57, "O17": -1.1, "C18": 0.35, "O19": -1.05, "C20": 0.92, "O21": -1.11}, "work_function_eV": {"clean": 5.29, "with_it": 4.86}, "d_band_centre_of_the_bonded_atoms_when_clean_eV": -1.46, "largest_move_of_a_slab_atom_Å": 0.14, "wavenumbers_cm-1": "760i 54 58 65 80 114 119 126 147 162 163 197 245 267 272 290 326 347 359 376 390 412 465 479 486 495 515 534 540 590 615 778 792 831 869 884 900 926 966 1047 1086 1116 1150 1177 1200 1245 1251 1314 1341 1359 1367 1405 1431 1520 1751 1960 2389 2894 2915 2973 2994 3051 3067", "structure_Å": "Ru1 0.00 0.00 2.26; C2 1.66 -0.70 3.40; H3 1.35 -1.47 4.11; C4 2.62 -1.11 2.37; H5 2.93 -2.16 2.42; C6 3.64 -0.18 1.91; H7 4.69 -0.66 1.94; C8 3.65 1.23 2.36; H9 3.64 2.32 1.46; H10 4.65 1.52 2.70; C11 2.55 1.71 3.33; H12 2.08 2.63 2.95; H13 3.06 2.01 4.26; C14 1.51 0.69 3.70; H15 1.02 0.92 4.66; C16 -0.29 -1.91 1.78; O17 -0.05 -3.04 2.19; C18 -0.63 1.99 1.48; O19 -0.67 3.05 2.14; C20 -1.25 0.05 3.64; O21 -2.05 0.09 4.48; Ru(s) -0.74 -1.10 -0.03; Ru(s) 2.03 -1.02 0.14; Ru(s) 0.71 1.33 0.01; Ru(s) 4.78 -1.05 0.02; Ru(s) 3.42 1.32 0.09; Ru(s) 0.66 -3.43 0.03; Ru(s) -2.05 1.26 0.10; Ru(s) -0.69 3.70 0.03"}}, "notes": ["Whatever has over nine atoms other than H is in a wider cell than the rest. Each energy is taken against its own cell's clean slab."], "run_times": ["a search for a fragment's poses with the learned potential PET-MAD (121 atoms): 662 s on 16 vCPUs (AMD EPYC).", "a search for a step's saddles with the learned potential PET-MAD (121 atoms): 1,608 s on 16 vCPUs (AMD EPYC).", "rev-vdW-DF2 search for a saddle and its ends in our DFT code, with the learned potential PET-MAD choosing the steps, 2 runs (121 atoms): 686 to 1,525 s each on 16 vCPUs (AMD EPYC).", "rev-vdW-DF2 relaxation of a slab in our DFT code (100 atoms): 82 s on 16 vCPUs (AMD EPYC).", "rev-vdW-DF2 single point on a slab in our DFT code, with a search for lower electronic states, 2 runs (100 atoms): 47 to 779 s each on 16 vCPUs (AMD EPYC).", "r²SCAN+rVV10 single point on a slab in our DFT code, with a search for lower electronic states, 2 runs (100 to 121 atoms): 266 to 359 s each on 16 vCPUs (AMD EPYC).", "optB88-vdW single point on a slab in our DFT code, with a search for lower electronic states, 2 runs (100 to 121 atoms): 78 to 102 s each on 16 vCPUs (AMD EPYC).", "RPBE single point on a slab in our DFT code, with a search for lower electronic states, 2 runs (100 to 121 atoms): 54 to 92 s each on 16 vCPUs (AMD EPYC).", "searches for saddles and their ends with a learned potential, and not DFT (121 atoms): 21 s on one shared H100.", "a run of our DFT code that needed more memory (121 atoms): 762 s on 16 vCPUs (AMD EPYC).", "rev-vdW-DF2 single point on a slab in our DFT code, with a search for lower electronic states (121 atoms): 437 s on 32 vCPUs (AMD EPYC).", "rev-vdW-DF2 force constants of an adsorbate by finite differences in our DFT code, 4 runs (121 atoms): 851 to 1,359 s each on 16 vCPUs (AMD EPYC)."]}